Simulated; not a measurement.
{"formula": "ZrPtSn", "space_group": "F-43m", "property": "electronic permittivity and Born charges", "method": {"name": "HSE06 perturbation theory, with the ions held, on the structure from r²SCAN", "program": "dft", "known_error": "In our tests of HSE06 on 19 crystals without moments, the electronic permittivity was typically 2% from the measured one, and at worst 35% too low."}, "notes": ["The indices and the reflectance, at normal incidence, hold well below the gap and above the vibrations, and the polarisability is by Clausius and Mossotti's relation.", "The structure's stability wasn't tested in HSE06.", "The values leave out spin–orbit coupling.", "The remaining notes are on the crystal's structure and ground state.", "In an intermetallic compound, boride, carbide or silicide of a transition metal, the gap in r²SCAN can be too wide as well as too narrow.", "With spin–orbit coupling a gap in r²SCAN is usually too narrow, so it needn't be nearer the real one than the gap without."], "caution": "Some of these results are doubtful; see the notes after them.", "structure": {"cell": {"a": 6.378}, "sites": [["Zr", "4a", 0, 0, 0], ["Pt", "4c", 0.25, 0.25, 0.25], ["Sn", "4b", 0.5, 0.5, 0.5]], "relaxed_in": "r²SCAN", "starting_structure": "a calculated one from the Materials Project"}, "values": {"electronic_permittivity": 14.7, "refractive_index": 3.84, "principal_refractive_indices": [3.839, 3.839, 3.839], "birefringence": 0.0, "reflectance_below_the_gap": 0.344, "electronic_polarisability_Å3_per_formula_unit": 12.7, "electronic_permittivity_tensor": [[14.7, 0, 0], [0, 14.7, 0], [0, 0, 14.7]], "born_charges_e": [{"site": "Zr", "mean": 2.66}, {"site": "Pt", "mean": -4.01}, {"site": "Sn", "mean": 1.35}]}, "ground_state": {"method": "r²SCAN", "program": "dft", "energy_above_hull_meV_per_atom": 0, "magnetic_order": "none"}, "notes_on_the_results": {"notes": ["Where the gap without exact exchange is narrow or closed, as it is here, HSE06's electronic permittivity can be far off."]}, "run_times": {"this_property": ["HSE06 single point (3 atoms, 4×4×4 k-mesh): 6 s on 16 vCPUs (AMD EPYC).", "HSE06 DFPT permittivity and Born charges with their ground state (3 atoms, 4×4×4 k-mesh, further k-points of its own for the field's response): 19 s on 16 vCPUs (AMD EPYC).", "Together these used 6.7 vCPU-minutes."]}}